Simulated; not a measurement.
{"formula": "Ni3Cu", "space_group": "P-6m2", "property": "altermagnetism and spin splitting", "method": {"name": "r²SCAN", "program": "dft", "known_error": "Its classing of a given order agreed with a second analysis for all 137 antiferromagnets in our tests, so it is as sure as the calculated order and structure."}, "notes": ["The remaining notes are on the crystal's structure and ground state.", "r²SCAN can give a metal moments that are too large, or that the real one lacks, and can choose the wrong order."], "caution": "The crystal's structure or ground state is in some doubt; see the notes after the results.", "values": {"is_altermagnet": false, "largest_spin_moment_within_a_sphere_μB": 0.81}, "structure": {"cell": {"a": 2.468, "c": 8.165}, "sites": [["Ni", "1a", 0, 0, 0], ["Ni", "2h", "1/3", "2/3", 0.2452], ["Cu", "1b", 0, 0, 0.5]], "relaxed_in": "r²SCAN", "starting_structure": "a calculated one from the Alexandria database"}, "ground_state": {"method": "r²SCAN", "program": "dft", "energy_above_hull_meV_per_atom": 48, "magnetic_order": "antiferromagnetic", "kind_of_order_is_decided_in_this_method": false}, "notes_on_the_results": {"notes": ["In the calculated order, spins are parallel out to 4.00 Å, and opposed in all of the Ni2–Ni2 pairs at 4.16 Å and in none of the Ni1–Ni2 pairs at 4.27 Å. An element's sites are numbered as they come in the structure. The real crystal's pattern can be another.", "It isn't an altermagnet, since a translation takes one spin's atoms to the other's, which makes the two spins' bands the same at every k-point. None of the orders that were searched is one.", "The remaining notes are on the crystal's structure and ground state.", "Another structure of this formula, one from Alexandria in space group R-3m, lies 22 meV per atom below the crystal.", "The magnetic order is undecided, since the lowest states are too close to rank with confidence."]}}